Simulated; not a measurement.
{"formula": "Ni2Te3", "space_group": "R-3m", "property": "relaxed structure and formation energy", "method": {"name": "r²SCAN+rVV10", "program": "dft", "known_error": "On layered crystals in our tests, it missed measured formation enthalpies by 0.08 eV per atom and volumes by 1.9% on average. Its competing phases and elements may have used any of our builds. Put on one zero, their energies agreed within 0.13 meV per atom in nine of ten, but about one magnetic run in fifty ended in another state."}, "notes": ["A learned potential took the relaxation's first steps, and DFT finished it. No distortion of lower symmetry was looked for, except any that an order of spins or orbitals brings, so the crystal may be unstable against one.", "The values with spin–orbit coupling rest on a further run, with no atom moved. All the others leave it out.", "The hull is built from a list of measured and predicted phases of these elements, in the same method. Most of those were relaxed by a learned potential and then loosely by DFT, which in a few left the potential's cell as it was.", "In our tests the cohesive energies of 22 transition metals missed by 0.4 eV per atom on average, and a compound carries its elements' errors in proportion.", "The states at the Fermi level are averaged over about 0.1 eV.", "A label such as Te1 counts that element's sites, in the structure's order.", "The formation energy is relative to ferromagnetic fcc Ni and trigonal Te."], "structure": {"cell": {"a": 3.769, "c": 25.499}, "sites": [["Ni", "6c", 0, 0, 0.3975], ["Te", "3a", 0, 0, 0], ["Te", "6c", 0, 0, 0.2201]], "relaxed_in": "r²SCAN+rVV10", "before_relaxation": {"source": "a calculated one from the Alexandria database", "space_group": "R-3m", "cell": {"a": 3.819, "c": 25.316}, "sites": [["Ni", "6c", 0, 0, 0.3978], ["Te", "3a", 0, 0, 0], ["Te", "6c", 0, 0, 0.2192]]}}, "values": {"formation_energy_eV_per_atom": -0.152, "energy_above_hull_meV_per_atom": 82, "cohesive_energy_eV_per_atom": 3.62, "band_gap_eV": 0.0, "states_at_fermi_level_per_eV_per_atom": 0.68, "unenhanced_sommerfeld_coefficient_mJ_per_K2_per_mol_of_atoms": 1.61, "density_g_per_cm3": 7.94, "volume_Å3_per_atom": 20.92, "magnetic_order": "none", "formation_energy_with_spin_orbit_eV_per_atom": -0.15, "band_gap_with_spin_orbit_eV": 0.0, "states_at_fermi_level_with_spin_orbit_per_eV_per_atom": 0.66, "dimensions_of_bonding": 2, "is_polar": false, "nearest_neighbours_Å": {"Ni–Te": 2.51}, "neighbours": {"Ni": "6 Te (3 at 2.51 and 3 at 2.72 Å) [NiTe₆ octahedron, angles 87 to 97°]", "Te1": "6 Ni at 2.72 Å", "Te2": "3 Ni at 2.51 Å"}, "shortest_distances_of_other_pairs_Å": {"Ni–Ni": 3.77}, "lowest_mixture_of_other_formulas": [{"formula": "Ni3Te4", "space_group": "Fd-3m", "share_of_atoms": 0.7, "formation_energy_eV_per_atom": -0.23, "structure_is_by_analogy": true}, {"formula": "NiTe2", "space_group": "P-3m1", "share_of_atoms": 0.3, "formation_energy_eV_per_atom": -0.245, "structure_is_from": "the Materials Project"}], "energy_above_that_mixture_meV_per_atom": 82}, "measured": ["Measured on NiTe1.5 (alloy): density 7.87 g/cm³ (powder, X-ray density)."], "notes_on_the_results": {"notes": ["Through its 6 Te, Ni shares edges with 9 Ni, and corners with 3 Ni (Ni–Te–Ni 180°).", "The strongest bonds, judged by their lengths, form layers, and the shortest contact between those is Te–Te at 3.49 Å.", "Another structure of this formula, one built by analogy with a form of Pt₂Te₃, in space group R-3m too but with its atoms arranged differently, lies 51 meV per atom below the crystal. That structure has a formation energy of −0.203 eV per atom and 21.4 Å³ per atom, and is listed with 10 atoms in its primitive cell. On its own mesh of k-points, that structure's gap is zero in r²SCAN+rVV10.", "Weak moments appear on a coarse mesh of k-points, but not on the finest."]}, "run_times": {"relaxation_and_ground_state": ["The learned potential PET-OMat, first guess at the structure, which DFT may not use (5 atoms): 11 s on 4 vCPUs (AMD EPYC).", "r²SCAN+rVV10 single point, 9 runs: from 5 s (5 atoms, 100 k-points, spin-polarised) to 38 s (5 atoms, 432 k-points, spin-polarised, light settings) on 4 vCPUs, summing to 2.5 min.", "r²SCAN+rVV10 single point, 2 runs (10 atoms, 196 k-points, spin-polarised, light settings): 13 s each on 16 vCPUs (Intel Xeon).", "r²SCAN+rVV10 relaxation, 5 runs (5 atoms): from 15 s (432 k-points, spin-polarised, 9 steps) to 21 s (1,024 k-points, spin-polarised, 6 steps) on 16 vCPUs (Intel Xeon), summing to 88 s.", "r²SCAN+rVV10 single point with band energies (5 atoms, 512 k-points, bands at 267 k-points): 11 s on 16 vCPUs (Intel Xeon).", "r²SCAN+rVV10 single point with density of states (5 atoms, 256 k-points, 2,048-point k-mesh for the density of states): 18 s on 4 vCPUs (Intel Xeon).", "r²SCAN+rVV10+SOC single point with density of states (5 atoms, 256 k-points, 2,048-point k-mesh for the density of states): 33 s on 16 vCPUs (Intel Xeon).", "Together these used 54 vCPU-minutes."]}}